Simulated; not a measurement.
{"formula": "Th(NO3)2(OH)2·2H2O", "space_group": "C2/c", "property": "electric field gradients and quadrupole couplings", "method": {"name": "r²SCAN+rVV10", "program": "dft", "known_error": "In our tests on 74 crystals, 83 quadrupole couplings of various elements lay typically 10% from the measured ones, and within 25% four times in five, though small ones can be far off."}, "notes": ["The gradients are for atoms at rest. Vzz is the tensor's principal value of largest size. A coupling is the size of eQVzz/h, for the isotope's tabulated quadrupole moment Q (Stone, IAEA, INDC(NDS)-0833, 2021). A site's number counts its element's sites in the structure's order.", "Spin–orbit coupling is left out, which can move the gradients at and beside Th. In our tests it moved some heavy elements' by next to nothing, and Bi's in Bi₂Se₃ by over half.", "We haven't compared a gradient at Th with measurement, so the known error doesn't cover it.", "Our tests had no ²H, and no ¹⁴N in a molecule. Where water or a CH₃, NH₃ or NH₄ group turns, a measured coupling is an average, and can be far smaller.", "The remaining notes are on the crystal's structure and ground state.", "The gap in r²SCAN+rVV10 is typically 20 to 30% too narrow, by our tests."], "caution": "Some of these results are doubtful; see the notes after them.", "values": {"sites": {"Th": {"Vzz_1e21_V_per_m2": 31.1, "asymmetry": 0.09, "isotope": "229Th", "quadrupole_coupling_size_MHz": 2336, "highest_NQR_line_MHz": 700}, "N": {"Vzz_1e21_V_per_m2": 0.54, "asymmetry": 0.93, "Vzz_axis": "at 80° to its shortest bond (to O)", "isotope": "14N", "quadrupole_coupling_size_MHz": 0.267, "highest_NQR_line_MHz": 0.263}, "H1": {"Vzz_1e21_V_per_m2": 3.63, "asymmetry": 0.12, "isotope": "2H", "quadrupole_coupling_size_MHz": 0.251, "highest_NQR_line_MHz": 0.196}, "H2": {"Vzz_1e21_V_per_m2": 3.98, "asymmetry": 0.04, "isotope": "2H", "quadrupole_coupling_size_MHz": 0.275, "highest_NQR_line_MHz": 0.209}, "H3": {"Vzz_1e21_V_per_m2": 3.61, "asymmetry": 0.12, "isotope": "2H", "quadrupole_coupling_size_MHz": 0.25, "highest_NQR_line_MHz": 0.194}, "O1": {"Vzz_1e21_V_per_m2": 21.6, "asymmetry": 0.54, "isotope": "17O", "quadrupole_coupling_size_MHz": 13.4, "highest_NQR_line_MHz": 3.81}, "O2": {"Vzz_1e21_V_per_m2": 10.4, "asymmetry": 0.26, "isotope": "17O", "quadrupole_coupling_size_MHz": 6.46, "highest_NQR_line_MHz": 1.91}, "O3": {"Vzz_1e21_V_per_m2": -13.6, "asymmetry": 0.78, "isotope": "17O", "quadrupole_coupling_size_MHz": 8.41, "highest_NQR_line_MHz": 2.31}, "O4": {"Vzz_1e21_V_per_m2": 21.1, "asymmetry": 0.66, "isotope": "17O", "quadrupole_coupling_size_MHz": 13.0, "highest_NQR_line_MHz": 3.65}, "O5": {"Vzz_1e21_V_per_m2": 20.3, "asymmetry": 0.97, "isotope": "17O", "quadrupole_coupling_size_MHz": 12.6, "highest_NQR_line_MHz": 3.34}}}, "structure": {"cell": {"a": 13.935, "b": 9.021, "c": 5.808, "beta": 102.33}, "sites": [["Th", "4e", 0, 0.1494, 0.25], ["N", "8f", 0.1689, 0.3697, 0.159], ["H", "8f", 0.0799, 0.3903, 0.6239], ["H", "8f", 0.1496, 0.0636, 0.9675], ["H", "8f", 0.1642, 0.274, 0.6594], ["O", "8f", 0.0784, 0.4013, 0.1364], ["O", "8f", 0.0862, 0.032, 0.9929], ["O", "8f", 0.0927, 0.2839, 0.6224], ["O", "8f", 0.1973, 0.247, 0.2516], ["O", "8f", 0.2245, 0.4569, 0.0914]], "relaxed_in": "r²SCAN+rVV10", "starting_structure": "a measured one from the Crystallography Open Database"}, "ground_state": {"method": "r²SCAN+rVV10", "program": "dft", "energy_above_hull_meV_per_atom": 0, "magnetic_order": "none"}, "notes_on_the_results": {"notes": ["By Löwdin's projections, N's p orbital along the axis of Vzz holds 0.98 electrons, and the two across it 1.07 each on average. These counts move charge from anions to cations, so they compare only between sites with like neighbours, and to about 0.03 electron. In our tests an imbalance of under 0.2 electron followed the gradient poorly.", "Where the asymmetry is near 1, Vzz's sign and axis say little."]}, "run_times": {"this_property": ["r²SCAN+rVV10 single point with electric field gradients (38 atoms, 112 k-points): 16 s on 16 vCPUs (AMD EPYC).", "r²SCAN+rVV10 single point (38 atoms, 112 k-points): 26 s on 16 vCPUs (AMD EPYC).", "Together these used 11 vCPU-minutes."]}}